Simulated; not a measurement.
{"formula": "Ba2Fe2As4O11", "space_group": "I4/mcm", "property": "relaxed structure and formation energy", "method": {"name": "r²SCAN+U (U = 2.5 eV on Fe)", "program": "dft", "known_error": "On oxides and halides with a U in our tests, it missed measured formation enthalpies by 0.03 eV per atom and volumes by 1% on average. Its competing phases and elements may have used any of our builds. Put on one zero, their energies agreed within 0.13 meV per atom in nine of ten, but about one magnetic run in fifty ended in another state."}, "notes": ["A learned potential took the relaxation's first steps, and DFT finished it. No distortion of lower symmetry was looked for, except any that an order of spins or orbitals brings, so the crystal may be unstable against one.", "The hull is built from a list of measured and predicted phases of these elements, in the same method. Most of those were relaxed by a learned potential and then loosely by DFT, which in a few left the potential's cell as it was.", "The energies of the metals with a U, and of O₂, F₂ and Cl₂, each have a shift that is fitted to measured formation enthalpies.", "A label such as O1 counts that element's sites, in the structure's order.", "The formation energy is relative to bcc Ba, Fe's fitted energy, black As (not its usual form) and O₂'s fitted energy.", "Our list of phases has no other structure of this formula, so none was compared.", "Its gap is called direct or indirect in the zone of the magnetic cell, which is twice as large as the crystal's primitive cell and folds its bands.", "In our tests on oxides, the gap in r²SCAN with a U missed measured ones by 0.5 eV on average, and was about as often too wide as too narrow.", "r²SCAN+U can choose the wrong magnetic order, or give one to a crystal that really has none."], "structure": {"cell": {"a": 8.694, "c": 16.225}, "sites": [["Ba", "8h", 0.1726, 0.6726, 0], ["Fe", "8f", 0, 0, 0.1396], ["As", "16l", 0.1363, 0.6363, 0.3353], ["O", "4a", 0, 0, 0.25], ["O", "8g", 0, 0.5, 0.1168], ["O", "32m", 0.0763, 0.2089, 0.103]], "relaxed_in": "r²SCAN+U (U = 2.5 eV on Fe)", "before_relaxation": {"source": "a calculated one from the Open Quantum Materials Database", "space_group": "I4/mcm", "cell": {"a": 8.694, "c": 16.022}, "sites": [["Ba", "8h", 0.17, 0.67, 0], ["Fe", "8f", 0, 0, 0.1368], ["As", "16l", 0.1386, 0.6386, 0.3324], ["O", "4a", 0, 0, 0.25], ["O", "8g", 0, 0.5, 0.1203], ["O", "32m", 0.076, 0.2084, 0.1019]]}}, "values": {"formation_energy_eV_per_atom": -1.985, "energy_above_hull_meV_per_atom": 0, "band_gap_eV": 2.93, "gap_is_direct": true, "least_direct_gap_eV": 2.93, "density_g_per_cm3": 4.67, "volume_Å3_per_atom": 16.14, "magnetic_order": "antiferromagnetic", "kind_of_order_is_decided_in_this_method": true, "net_moment_μB_per_formula_unit": 0.0, "dimensions_of_bonding": 3, "is_polar": false, "nearest_neighbours_Å": {"As–O": 1.76, "Fe–O": 1.79, "Ba–O": 2.77}, "neighbours": {"Ba": "10 O (4 at 2.77, 2 at 2.85 and 4 at 2.92 Å)", "Fe": "5 O (1 at 1.79 and 4 at 2.02 Å) [FeO₅ square pyramid]", "As": "3 O (2 at 1.76 and 1 at 1.85 Å) [AsO₃ trigonal pyramid]", "O1": "2 Fe at 1.79 Å (180° apart)", "O2": "2 As at 1.85 Å (130° apart) and 2 Ba at 2.85 Å", "O3": "1 As at 1.76 Å, 1 Fe at 2.02 Å (As–O–Fe 128°) and 2 Ba at 2.77 and 2.92 Å"}, "shortest_distances_of_other_pairs_Å": {"Fe–Fe": 3.58, "Ba–Fe": 3.94}, "lowest_mixture_of_other_formulas": [{"formula": "Ba2As6O11", "space_group": "P-1", "share_of_atoms": 0.471, "formation_energy_eV_per_atom": -1.878, "structure_is_from": "the Materials Project"}, {"formula": "Fe2O3", "space_group": "R-3c", "share_of_atoms": 0.263, "formation_energy_eV_per_atom": -1.703, "structure_is_from": "the Materials Project"}, {"formula": "Ba3(AsO4)2", "space_group": "R-3m", "share_of_atoms": 0.241, "formation_energy_eV_per_atom": -2.615, "structure_is_from": "the Materials Project"}, {"formula": "As", "share_of_atoms": 0.025}], "energy_above_that_mixture_meV_per_atom": -21}, "notes_on_the_results": {"notes": ["Through its 10 O, Ba shares edges with 5 Ba, 4 Fe and 6 As. Through its 5 O, Fe shares edges with 4 Ba, and corners with 1 Fe (Fe–O–Fe 180°) and 4 As. Through its 3 O, As shares edges with 3 Ba, and corners with 2 Fe and 1 As (As–O–As 130°).", "The relaxed crystal is itself among the listed phases, one from OQMD.", "Occupations of the d shells' natural orbitals, out of 1 for each spin, with U = 2.5 eV on Fe: Fe, majority 1.00, 0.99 × 4 and minority 0.24, 0.22, 0.15 × 2, 0.07."]}, "run_times": {"relaxation_and_ground_state": ["The learned potential PET-OMat, first guess at the structure, which DFT may not use (38 atoms): 15 s on 4 vCPUs (AMD EPYC).", "r²SCAN+U single point, 12 runs (spin-polarised): from 36 s (38 atoms, 16 k-points) to 2.7 min (76 atoms, 36 k-points) on 4 vCPUs, summing to 13 min.", "r²SCAN+U single point, 5 runs (spin-polarised, light settings): from 16 s to 45 s (both of those: 76 atoms, 8 k-points) on 16 vCPUs, summing to 2.2 min.", "r²SCAN+U relaxation, 2 runs (spin-polarised, 6 steps): 2.4 min (38 atoms, 16 k-points) and 8.2 min (76 atoms, 8 k-points) on 4 vCPUs.", "r²SCAN+U single point (38 atoms, 16 k-points, light settings): 71 s on 4 vCPUs (Intel Xeon).", "r²SCAN+U single point with band energies, 2 runs (76 atoms, 36 k-points, spin-polarised): 54 s (bands at 6 k-points) and 3.3 min (bands at 46 k-points) on 16 vCPUs (AMD EPYC).", "Together these used 3.4 vCPU-hours."]}}